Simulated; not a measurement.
{"series": "The resistance of grain boundaries in Ag (fcc): symmetric tilt about [1-10]", "what_changes": "the tilt angle, which is 0° on (001). A member keeps its usual name, which may be another description of the same boundary.", "about": "These values are gathered from the members' own records, and the series may have further members that aren't given here. A pair of members is compared in the methods that have both. The methods disagree on it if two put it in opposite orders, each by more than any stated margin, and it's otherwise too close to tell if one is within that margin. Signs are counted likewise. A percentage is null where the mean size is within the margin. Agreement between methods doesn't show that they're right.", "quantities": [{"quantity": "the specific resistance at 300 K, in fΩ m²", "methods_and_checks": ["Landauer transmission from plane-wave DFT, in r²SCAN, PBEsol and LAK (the meta-GGA of Lebeda, Aschebrock and Kümmel), across one flat, ordered boundary that r²SCAN relaxed from potentials' proposals. The resistance leaves out the perfect crystals' ballistic one. This method missed its lab check. As a share of what measured polycrystals show for each boundary crossed, which is itself uncertain by up to twofold, the median resistance of clean coincidence boundaries was about 90% in Al, 20% in Cu and 20% in Ni. Against less certain measurements it was about 50% in Au and 80% in Mo. Aluminium's coherent twin resisted 9 times as much as in its one measurement, in each of two programs. Earlier studies by this method missed too, as real boundaries in bulk metals resisted more than the calculated ones."], "members": [{"member": "Σ83 (119)[1-10] symmetric tilt boundary, at 17.9°", "note": "Its disturbed atoms lie in separate layers, or spread over more than 9 Å, so it may include a fault beside the named boundary, and its values are those of the whole. Few or none of the search's random starts led straight to this form, so a lower one may well exist.", "r²SCAN": 0.0964, "PBEsol": 0.104, "LAK": 0.0919}, {"member": "Σ51 (117)[1-10] symmetric tilt boundary, at 22.8°", "r²SCAN": 0.117, "PBEsol": 0.124, "LAK": 0.11}, {"member": "Σ9 (114)[1-10] symmetric tilt boundary, at 38.9°", "note": "Few or none of the search's random starts led straight to this form, so a lower one may well exist. The bicrystal in which it was searched was distorted even in its grains' middles, so thicker grains may have another form.", "r²SCAN": 0.106, "PBEsol": 0.115, "LAK": 0.102}, {"member": "Σ11 (113)[1-10] symmetric tilt boundary, at 50.5°", "r²SCAN": 0.0647, "PBEsol": 0.0685, "LAK": 0.064}, {"member": "Σ33 (225)[1-10] symmetric tilt boundary, at 59.0°", "note": "Its disturbed atoms lie in separate layers, or spread over more than 9 Å, so it may include a fault beside the named boundary, and its values are those of the whole. Few or none of the search's random starts led straight to this form, so a lower one may well exist. A lower candidate was set aside, since its grains had distorted to their middles or its relaxation hadn't ended. The bicrystal in which it was searched was distorted even in its grains' middles, so thicker grains may have another form. An atom moved by 0.2 Å in the last relaxation, so this form differs from the bicrystal's.", "r²SCAN": 0.0921, "PBEsol": 0.1, "LAK": 0.0899}, {"member": "Σ67 (337)[1-10] symmetric tilt boundary, at 62.4°", "note": "Few or none of the search's random starts led straight to this form, so a lower one may well exist. The bicrystal in which it was searched was distorted even in its grains' middles, so thicker grains may have another form. An atom moved by 0.3 Å in the last relaxation, so this form differs from the bicrystal's.", "r²SCAN": 0.0861, "PBEsol": 0.0936, "LAK": 0.0867}, {"member": "Σ3 (112)[1-10] symmetric tilt boundary, at 70.5°", "note": "Few or none of the search's random starts led straight to this form, so a lower one may well exist. A lower candidate was set aside, since its grains had distorted to their middles or its relaxation hadn't ended.", "r²SCAN": 0.0929, "PBEsol": 0.102, "LAK": 0.0901}, {"member": "Σ43 (335)[1-10] symmetric tilt boundary, at 80.6°", "note": "A lower candidate was set aside, since its grains had distorted to their middles or its relaxation hadn't ended. The bicrystal in which it was searched was distorted even in its grains' middles, so thicker grains may have another form.", "r²SCAN": 0.124, "PBEsol": 0.138, "LAK": 0.118}, {"member": "Σ17 (223)[1-10] symmetric tilt boundary, at 86.6°", "note": "A lower candidate was set aside, since its grains had distorted to their middles or its relaxation hadn't ended.", "r²SCAN": 0.163, "PBEsol": 0.18, "LAK": 0.154}, {"member": "Σ17 (334)[1-10] symmetric tilt boundary, at 93.4°", "note": "Few or none of the search's random starts led straight to this form, so a lower one may well exist. A lower candidate was set aside, since its grains had distorted to their middles or its relaxation hadn't ended. The bicrystal in which it was searched was distorted even in its grains' middles, so thicker grains may have another form. An atom moved by 0.3 Å in the last relaxation, so this form differs from the bicrystal's.", "r²SCAN": 0.102, "PBEsol": 0.113, "LAK": 0.0983}, {"member": "Σ3 (111)[1-10] symmetric tilt boundary, at 109.5°", "r²SCAN": 0.0111, "PBEsol": 0.0145, "LAK": 0.00887}, {"member": "Σ11 (332)[1-10] symmetric tilt boundary, at 129.5°", "r²SCAN": 0.17, "PBEsol": 0.185, "LAK": 0.162}, {"member": "Σ59 (553)[1-10] symmetric tilt boundary, at 134.0°", "r²SCAN": 0.208, "PBEsol": 0.222, "LAK": 0.198}, {"member": "Σ9 (221)[1-10] symmetric tilt boundary, at 141.1°", "r²SCAN": 0.249, "PBEsol": 0.265, "LAK": 0.236}, {"member": "Σ19 (331)[1-10] symmetric tilt boundary, at 153.5°", "r²SCAN": 0.236, "PBEsol": 0.257, "LAK": 0.226}, {"member": "Σ33 (441)[1-10] symmetric tilt boundary, at 159.9°", "note": "Few or none of the search's random starts led straight to this form, so a lower one may well exist. A lower candidate was set aside, since its grains had distorted to their middles or its relaxation hadn't ended. The bicrystal in which it was searched was distorted even in its grains' middles, so thicker grains may have another form.", "r²SCAN": 0.199, "PBEsol": 0.217, "LAK": 0.192}, {"member": "Σ51 (551)[1-10] symmetric tilt boundary, at 163.9°", "r²SCAN": 0.129, "PBEsol": 0.138, "LAK": 0.125}, {"member": "Σ99 (771)[1-10] symmetric tilt boundary, at 168.5°", "note": "Few or none of the search's random starts led straight to this form, so a lower one may well exist. The bicrystal in which it was searched was distorted even in its grains' middles, so thicker grains may have another form. An atom moved by 0.2 Å in the last relaxation, so this form differs from the bicrystal's.", "r²SCAN": 0.163, "PBEsol": 0.175, "LAK": 0.157}], "agreement": {"margin": 0.02, "all methods": {"on_each_member's_sign": {"agree": 17, "disagree": 0, "too_close_to_tell": 1}, "on_each_pair's_order": {"agree": 124, "disagree": 0, "too_close_to_tell": 29}}, "PBEsol against r²SCAN": {"on_each_member's_sign": {"agree": 17, "disagree": 0, "too_close_to_tell": 1}, "on_each_pair's_order": {"agree": 126, "disagree": 0, "too_close_to_tell": 27}, "mean_difference": 0.0112, "mean_absolute_difference_as_percent_of_the_mean_size": 8.4, "mean_absolute_difference_in_changes_between_members_as_percent_of_their_mean_size": 8.1}, "LAK against r²SCAN": {"on_each_member's_sign": {"agree": 17, "disagree": 0, "too_close_to_tell": 1}, "on_each_pair's_order": {"agree": 124, "disagree": 0, "too_close_to_tell": 29}, "mean_difference": -0.00553, "mean_absolute_difference_as_percent_of_the_mean_size": 4.2, "mean_absolute_difference_in_changes_between_members_as_percent_of_their_mean_size": 5.9}}}]}